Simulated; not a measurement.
{"formula": "TiS2", "space_group": "P-3m1", "property": "a structure, formation energy and energy above competing phases from up to four learned potentials", "method": {"name": "a look by learned potentials, starting from the crystal as relaxed in r²SCAN+rVV10", "program": "UPET 0.3.1; MACE 0.3.16; ASE 3.30", "run_in": "the learned potential PET-MAD", "as_run": ["Learned potentials relaxed the crystal again, with its symmetry kept, so the structure and all values here come from their relaxations and not from DFT's. They give no moments and no gap. This is PET-MAD's structure."], "in_general": "Up to four learned potentials, and not DFT, relax the crystal, its elements and its likeliest competing phases: PET-MAD 1.6 and PET-OMATPES, which learned r²SCAN, and PET-OMat and MACE-MPA-0, which learned PBE. The first that suits it gives the values. None has dispersion or tells magnetic orders apart. For nine in ten dense, nonmagnetic crystals, volume was within 1% of r²SCAN's, and energy above competing phases within 25 meV per atom. ASE relaxes each structure, and our own scripts compare their energies. A gas is taken as a solid, with a fixed correction to r²SCAN's gas in the potentials that learned that functional.", "caveats": ["This crystal's bonds form no network in three dimensions. If its parts are held together only weakly, the volume can be far off, since the energy then changes little with the gaps between them and no potential has dispersion."]}, "notes": ["potential | learned from | space group | volume (Å³ per atom) | formation energy (eV per atom) | height above the lowest mixture (meV per atom) | height above the formula's lowest other listed structure (meV per atom)", "This crystal's bonds form no network in three dimensions. If its parts are held together only weakly, the volume can be far off, since the energy then changes little with the gaps between them and no potential has dispersion.", "Fixed settings of the potentials' relaxations of a crystal and its competing phases, unless a run says otherwise: BFGS moves the atoms and the cell together, in steps of up to 0.15 Å, until the forces are under 0.003 eV/Å or ten energies in a row lie within 0.04 meV per atom. It stops after 300 steps, or fewer in a cell of over 20 atoms, and has then settled only if its energy moved by under 2 meV per atom in the last fifth of those steps."], "values": {"volume_in_a_learned_potential_at_its_own_relaxed_structure_in_Å³_per_atom": 20.45, "formation_energy_in_a_learned_potential_at_its_own_relaxed_structures_in_eV_per_atom": -1.503, "energy_above_competing_phases_in_a_learned_potential_at_its_own_relaxed_structures_in_meV_per_atom": -23}, "structure": {"cell": {"a": 3.411, "c": 5.74}, "sites": [["Ti", "1a", 0, 0, 0], ["S", "2d", "1/3", "2/3", 0.2448]], "relaxed_in": "r²SCAN+rVV10", "starting_structure": "a measured one from the Crystallography Open Database"}, "notes_on_the_results": {"notes": ["Learned potentials relaxed the crystal again, with its symmetry kept, so the structure and all values here come from their relaxations and not from DFT's. They give no moments and no gap. This is PET-MAD's structure.", "Relaxed TiS₂: space group P-3m1, 3 atoms in the primitive cell, 20.45 Å³ per atom, 3.03 g/cm³", "{\"group\": \"P-3m1\", \"cell\": {\"a\": 3.407, \"c\": 6.101}, \"sites\": [[\"Ti\", \"1a\", 0, 0, 0], [\"S\", \"2d\", \"1/3\", \"2/3\", 0.2322]]}", "Neighbours: Ti has 6 S at 2.42 Å [TiS₆ octahedron]. S has 3 Ti at 2.42 Å. The shortest Ti–Ti distance is 3.41 Å.", "The strongest bonds, judged by their lengths, form layers, and the shortest contact between those is S–S at 3.81 Å.", "PET-MAD | r²SCAN | P-3m1 | 20.45 | −1.503 | −23 | −15", "PET-OMATPES | r²SCAN | P-3m1 | 20.24 | −1.486 | −30 | −6", "MACE-MPA-0 | PBE | P-3m1 | 20.85 | −1.279 | −17 | −2", "Each potential's energies are on its own scale. It relaxed the elements too, and the listed phases that were likeliest to compete: 3 compounds of other formulas and 2 other structures of this formula. In PET-MAD the energy above these competing phases is −23 meV per atom, which is the height above the mixture.", "PET-OMat gave no structure, since the crystal's parts lie further apart than it can feel. Given the above, the following numbers count as no result, and can be far off. PET-OMat, which ended with a gap too wide for it to feel across, gave a volume of 22.35 Å³ per atom, a formation energy of −1.279 eV per atom, a height of −24 meV per atom above the lowest mixture and a height of 0 meV per atom above the formula's lowest other listed structure.", "In each potential, the lowest mixture is 82% Ti₁₃S₂₄ (from the Materials Project, space group P-1) and 18% TiS₃ (from the Materials Project, space group P2_1/m), by atoms. In PET-MAD, PET-OMATPES and PET-OMat, the formula's lowest other listed structure is TiS₂ (from the Materials Project, space group C2/m). In MACE-MPA-0, it is TiS₂ (from the Materials Project, space group R-3m).", "Relaxing the crystal took 13 steps in PET-MAD, 13 steps in PET-OMATPES (from PET-MAD's result) and 12 steps in MACE-MPA-0."]}, "run_times": {"this_calculation": ["The learned potentials MACE-MPA-0, PET-MAD, PET-OMat and PET-OMATPES, relaxation in each, 11 runs: from 13 s (3 atoms) to 1.9 min (32 atoms) on 4 vCPUs, summing to 6.3 min."]}}